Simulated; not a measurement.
{"formula": "Ca3Fe2Ge7", "space_group": "Cmmm", "property": "altermagnetism and spin splitting", "method": {"name": "r²SCAN", "program": "dft", "known_error": "Its classing of a given order agreed with a second analysis for all 137 antiferromagnets in our tests, so it is as sure as the calculated order and structure."}, "notes": ["In the calculated order, spins are opposed in all of the Fe–Fe pairs at 4.18 Å and in none at 4.37 Å. The real crystal's pattern can be another.", "The remaining notes are on the crystal's structure and ground state.", "r²SCAN puts the magnetic metals Cr, Fe and Co too low in energy beside many of their compounds, so one that has been made can seem unstable, most of all where that element is among its competing phases.", "r²SCAN can give a metal moments that are too large, or that the real one lacks, and can choose the wrong order."], "structure": {"cell": {"a": 4.182, "b": 25.44, "c": 4.372}, "sites": [["Ca", "2a", 0, 0, 0], ["Ca", "4j", 0, 0.3158, 0.5], ["Fe", "4i", 0, 0.1269, 0], ["Ge", "2c", 0.5, 0, 0.5], ["Ge", "4i", 0, 0.2199, 0], ["Ge", "4i", 0, 0.4132, 0], ["Ge", "4j", 0, 0.0878, 0.5]], "relaxed_in": "r²SCAN", "starting_structure": "a calculated one from the Alexandria database"}, "values": {"is_altermagnet": false, "largest_spin_moment_within_a_sphere_μB": 2.13}, "ground_state": {"method": "r²SCAN", "program": "dft", "energy_above_hull_meV_per_atom": 144, "magnetic_order": "antiferromagnetic"}, "notes_on_the_results": {"notes": ["It isn't an altermagnet, since a translation takes one spin's atoms to the other's, which makes the two spins' bands the same at every k-point. None of the orders that were searched is one."]}}